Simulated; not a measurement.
{"material": "amorphous Hf₀.₆Zr₀.₄O₂ on Ge", "family": "amorphous insulators on silicon, germanium and other cubic channels", "design": {"channel": "Ge", "host": "Hf", "guest": "Zr", "share": 0.4, "nitrogen": 0}, "what": "one cell of amorphous Hf₀.₆Zr₀.₄O₂", "formula": "Hf20Zr13O66", "method": "Quenched from the melt with the learned potential PET-MAD, which also gave the vibrations, and relaxed with its cell in r²SCAN (our DFT code). The gap with vibrations is from one snapshot, so its difference from the gap at rest is noisy. A gap is at Γ. It passes over one filled level for every 20 anions, and up to as many empty ones that are spread over fewer than ten atoms. The optical permittivity is from r²SCAN in VASP.", "check_against_measurements": {"summary": "This method failed its check, against internal photoemission from one group on 12 channels and photoemission from seven groups on silicon. Between channels, a change in the insulator's conduction edge over the channel's valence edge was 0.68 eV off (root mean square), where 0.5 was allowed and predicting no change gives 0.70. A change of insulator was 0.69 eV off for electrons, against 0.64, and 0.87 for holes, against 0.92. Without silica, both were about twice as far off as predicting no change. Against internal photoemission, the conduction edges of insulators other than silica lay 0.5 eV too low on silicon, on average, and 0.5 eV too high on germanium. Barriers for holes were 0.7 eV too high on average, and Al₂O₃'s and HfO₂'s on silicon 0.9 to 2.3 eV too high. Nine of the alloy channels weren't compared, SiGe among them. The channel's gap, which the barrier for electrons subtracts, is unchecked, as are the density, the permittivity and the bonds.", "properties": {}}, "caveats": ["By our own rule, a cell is partly crystallised if its cations' strongest Bragg peak is over half a perfect crystal's. Glassy ones have 0.15 to 0.4 of it, and some lie between.", "The hybrid's gaps of these glasses can miss those of real films by about 2 eV either way. Silica's is 9.9 eV against a measured 8.9 (Afanas'ev and Stesmans, 2000)."], "quench_ps": 13.8, "partly_crystallised": false, "density_g_cm3": 7.631, "optical_permittivity_zz": 4.362, "gap_ev": {"r2scan": 4.346, "hse06": 5.437, "dielectric_dependent_pbe0": 6.003, "dielectric_dependent_pbe0_with_vibrations": 5.864}, "cations": {"Hf": {"anions_around": 6.4, "median_bond_angstrom": 2.107}, "Zr": {"anions_around": 6.615, "median_bond_angstrom": 2.118}}, "largest_force_left_ev_angstrom": 0.023, "structure_from_learned_potential": {"lattice_angstrom": [[10.864, 0.0, 0.0], [0.0, 10.864, 0.0], [0.0, 0.0, 10.864]], "sites_fractional": [["Hf", 0.1985, 0.0261, 0.4192], ["O", 0.9328, 0.1658, 0.1207], ["O", 0.6198, 0.9597, 0.5047], ["O", 0.6682, 0.9778, 0.7844], ["Hf", 0.4629, 0.5305, 0.9212], ["Zr", 0.9087, 0.4543, 0.2716], ["Zr", 0.4235, 0.9588, 0.1266], ["Hf", 0.4868, 0.6228, 0.2752], ["O", 0.255, 0.1953, 0.3662], ["O", 0.5875, 0.7726, 0.6838], ["O", 0.8408, 0.0472, 0.6245], ["Hf", 0.1236, 0.3249, 0.8468], ["O", 0.8035, 0.7964, 0.4648], ["O", 0.0646, 0.3673, 0.2354], ["O", 0.4917, 0.4688, 0.7439], ["Zr", 0.9631, 0.7124, 0.4168], ["Hf", 0.7039, 0.4367, 0.751], ["O", 0.8125, 0.0259, 0.3598], ["Hf", 0.7871, 0.1636, 0.7614], ["O", 0.7883, 0.7189, 0.0098], ["O", 0.5024, 0.2685, 0.3232], ["O", 0.8202, 0.0808, 0.9299], ["O", 0.0174, 0.2448, 0.5172], ["O", 0.071, 0.6088, 0.2213], ["O", 0.3613, 0.1425, 0.1269], ["Hf", 0.1963, 0.766, 0.6127], ["O", 0.8341, 0.3072, 0.6394], ["O", 0.0014, 0.6059, 0.9608], ["Zr", 0.7536, 0.8982, 0.9646], ["Hf", 0.6699, 0.8725, 0.33], ["Hf", 0.5122, 0.1044, 0.4452], ["O", 0.0503, 0.0927, 0.3241], ["O", 0.848, 0.5404, 0.7099], ["O", 0.2793, 0.5672, 0.9812], ["Hf", 0.4623, 0.2923, 0.1273], ["Hf", 0.9635, 0.7206, 0.0969], ["O", 0.4275, 0.3379, 0.9389], ["Hf", 0.4428, 0.2741, 0.7506], ["O", 0.0006, 0.1967, 0.8257], ["O", 0.3333, 0.6501, 0.5916], ["Hf", 0.9245, 0.0006, 0.2156], ["O", 0.1549, 0.7713, 0.4255], ["O", 0.136, 0.0602, 0.086], ["O", 0.6543, 0.5034, 0.2843], ["O", 0.3945, 0.779, 0.1762], ["Zr", 0.2614, 0.7587, 0.9199], ["Zr", 0.5103, 0.6309, 0.5783], ["O", 0.625, 0.7294, 0.2019], ["O", 0.0014, 0.8353, 0.2631], ["O", 0.6477, 0.4884, 0.5712], ["O", 0.1754, 0.4311, 0.5072], ["O", 0.1556, 0.3289, 0.0248], ["Zr", 0.0248, 0.0498, 0.9468], ["O", 0.5398, 0.7305, 0.4216], ["O", 0.8168, 0.4285, 0.1077], ["Zr", 0.1638, 0.2065, 0.1928], ["Hf", 0.7001, 0.582, 0.1047], ["O", 0.5329, 0.9966, 0.2872], ["O", 0.1372, 0.9725, 0.833], ["O", 0.1533, 0.7775, 0.0708], ["O", 0.2723, 0.9474, 0.2739], ["O", 0.4443, 0.7129, 0.8819], ["O", 0.143, 0.716, 0.7861], ["O", 0.436, 0.0791, 0.7715], ["O", 0.3482, 0.9221, 0.9585], ["O", 0.6538, 0.5279, 0.917], ["Zr", 0.8546, 0.1716, 0.4749], ["O", 0.3545, 0.042, 0.5273], ["Hf", 0.6274, 0.3803, 0.4192], ["Hf", 0.9593, 0.6594, 0.786], ["O", 0.8514, 0.636, 0.2287], ["Hf", 0.4935, 0.8999, 0.8203], ["O", 0.6603, 0.2042, 0.4956], ["Hf", 0.7393, 0.8805, 0.6341], ["O", 0.4583, 0.4958, 0.4231], ["O", 0.8492, 0.8119, 0.783], ["O", 0.6246, 0.2186, 0.0944], ["Zr", 0.258, 0.0387, 0.7116], ["O", 0.509, 0.5123, 0.1075], ["O", 0.1428, 0.9545, 0.5831], ["Zr", 0.1914, 0.4929, 0.134], ["O", 0.9425, 0.9024, 0.0301], ["O", 0.072, 0.4623, 0.7454], ["O", 0.9349, 0.5285, 0.444], ["O", 0.3033, 0.3657, 0.217], ["O", 0.6233, 0.2514, 0.7497], ["O", 0.7562, 0.9273, 0.163], ["O", 0.572, 0.9204, 0.9973], ["Hf", 0.0004, 0.4146, 0.58], ["O", 0.8, 0.323, 0.8759], ["O", 0.8086, 0.3231, 0.3591], ["Hf", 0.3182, 0.3641, 0.4272], ["O", 0.3281, 0.8623, 0.7252], ["O", 0.2977, 0.5942, 0.2612], ["Zr", 0.2164, 0.7658, 0.2468], ["O", 0.423, 0.2801, 0.5607], ["O", 0.2517, 0.2329, 0.7559], ["Zr", 0.7908, 0.2549, 0.0436], ["O", 0.0142, 0.7017, 0.5985]]}, "structure_after_r2scan": {"lattice_angstrom": [[11.173, 0.306, 0.365], [0.306, 10.454, -0.065], [0.365, -0.065, 10.848]], "sites_fractional": [["Hf", 0.1555, 0.0748, 0.4557], ["O", 0.8956, 0.1435, 0.1159], ["O", 0.6097, 0.9544, 0.5058], ["O", 0.6561, 0.9891, 0.7627], ["Hf", 0.4689, 0.5366, 0.9223], ["Zr", 0.9204, 0.4425, 0.2584], ["Zr", 0.4658, 0.9504, 0.1183], ["Hf", 0.4794, 0.6316, 0.2687], ["O", 0.2399, 0.2189, 0.3739], ["O", 0.5851, 0.7666, 0.679], ["O", 0.8355, 0.031, 0.6038], ["Hf", 0.1249, 0.3715, 0.8912], ["O", 0.8049, 0.7823, 0.4553], ["O", 0.0743, 0.3462, 0.2244], ["O", 0.4916, 0.4838, 0.7385], ["Zr", 0.9743, 0.6945, 0.4189], ["Hf", 0.6971, 0.4379, 0.7317], ["O", 0.7868, 0.0192, 0.3508], ["Hf", 0.7584, 0.1475, 0.7415], ["O", 0.844, 0.6846, 0.9743], ["O", 0.5032, 0.2664, 0.3207], ["O", 0.8342, 0.0665, 0.8975], ["O", 0.0362, 0.2202, 0.5409], ["O", 0.0621, 0.594, 0.2508], ["O", 0.3855, 0.1352, 0.1275], ["Hf", 0.1812, 0.7693, 0.6227], ["O", 0.8269, 0.2963, 0.619], ["O", 0.0535, 0.5329, 0.0122], ["Zr", 0.7789, 0.8857, 0.953], ["Hf", 0.6724, 0.8629, 0.3266], ["Hf", 0.5044, 0.1076, 0.4489], ["O", 0.002, 0.082, 0.3574], ["O", 0.844, 0.5366, 0.7004], ["O", 0.2878, 0.5686, 0.9707], ["Hf", 0.4728, 0.2997, 0.1224], ["Hf", 0.9809, 0.7026, 0.0998], ["O", 0.4472, 0.339, 0.9357], ["Hf", 0.4331, 0.2867, 0.7486], ["O", 0.0039, 0.2492, 0.9129], ["O", 0.326, 0.6541, 0.5933], ["Hf", 0.9176, 0.992, 0.2192], ["O", 0.1458, 0.7667, 0.4358], ["O", 0.1104, 0.0624, 0.1122], ["O", 0.65, 0.5029, 0.2656], ["O", 0.3905, 0.8047, 0.2006], ["Zr", 0.2617, 0.7754, 0.9152], ["Zr", 0.5017, 0.6328, 0.5733], ["O", 0.6148, 0.7356, 0.1768], ["O", 0.0034, 0.8231, 0.262], ["O", 0.6458, 0.4906, 0.5551], ["O", 0.164, 0.4426, 0.5108], ["O", 0.2171, 0.3212, 0.0373], ["Zr", 0.0243, 0.0619, 0.96], ["O", 0.5455, 0.7311, 0.4132], ["O", 0.8257, 0.4206, 0.0963], ["Zr", 0.2058, 0.1943, 0.189], ["Hf", 0.7078, 0.5787, 0.0946], ["O", 0.5362, 0.9944, 0.2891], ["O", 0.1569, 0.9845, 0.858], ["O", 0.1628, 0.7583, 0.0818], ["O", 0.2282, 0.9854, 0.2991], ["O", 0.4422, 0.7199, 0.8789], ["O", 0.1229, 0.7257, 0.8043], ["O", 0.4326, 0.0865, 0.7674], ["O", 0.3624, 0.9266, 0.9714], ["O", 0.6566, 0.535, 0.91], ["Zr", 0.852, 0.1643, 0.4629], ["O", 0.3351, 0.0608, 0.533], ["Hf", 0.6277, 0.3775, 0.4038], ["Hf", 0.9494, 0.6503, 0.7851], ["O", 0.8478, 0.6301, 0.2133], ["Hf", 0.4961, 0.9008, 0.8144], ["O", 0.6545, 0.2007, 0.4841], ["Hf", 0.7326, 0.8702, 0.6183], ["O", 0.4584, 0.505, 0.4182], ["O", 0.8329, 0.8096, 0.7729], ["O", 0.6327, 0.2184, 0.0825], ["Zr", 0.263, 0.0544, 0.718], ["O", 0.5073, 0.5112, 0.1059], ["O", 0.1392, 0.9621, 0.6088], ["Zr", 0.2015, 0.5023, 0.14], ["O", 0.9567, 0.8893, 0.0213], ["O", 0.0548, 0.4717, 0.7519], ["O", 0.9329, 0.509, 0.4427], ["O", 0.3185, 0.3759, 0.2273], ["O", 0.6091, 0.2569, 0.7261], ["O", 0.7693, 0.8987, 0.1542], ["O", 0.595, 0.907, 0.9771], ["Hf", 0.9991, 0.4063, 0.587], ["O", 0.7801, 0.3098, 0.8468], ["O", 0.8112, 0.3197, 0.3493], ["Hf", 0.3158, 0.3815, 0.4279], ["O", 0.3276, 0.8643, 0.7332], ["O", 0.2946, 0.6127, 0.2628], ["Zr", 0.2086, 0.8003, 0.2591], ["O", 0.4154, 0.2924, 0.5585], ["O", 0.2451, 0.258, 0.7746], ["Zr", 0.794, 0.2551, 0.0191], ["O", 0.0091, 0.6957, 0.6072]]}, "run_times": ["r²SCAN and HSE06 on the channel's crystal in our DFT code (8 atoms): 44 s on 16 vCPUs (Intel Xeon).", "melt, quench and vibrations of the glass with PET-MAD, 6 runs (99 atoms): 1,323 to 3,395 s each on 4 vCPUs (AMD EPYC, Intel Xeon).", "r²SCAN relaxation of the glass in our DFT code, 6 runs (99 atoms): 97 to 280 s each on 16 vCPUs (AMD EPYC, Intel Xeon).", "levels of the glass in our DFT code, once with HSE06 and twice with dielectric-dependent PBE0, 6 runs (99 atoms): 339 to 911 s each on 16 vCPUs (AMD EPYC, Intel Xeon).", "melt and quench of the insulator on the channel with PET-MAD, 10 runs (224 atoms): 1,032 to 2,137 s each on 16 vCPUs (AMD EPYC).", "r²SCAN relaxation of the stack in our DFT code, 10 runs (224 atoms): 216 to 838 s each on 16 vCPUs (AMD EPYC, Intel Xeon)."]}